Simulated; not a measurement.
{"formula": "PtSiBi", "space_group": "R-3m", "property": "one free layer's structure and bands, and the energy to peel it off the crystal", "method": {"name": "r²SCAN+rVV10", "program": "dft", "known_error": "In our tests its exfoliation energies lay within the wide scatter of measurements for three crystals and 35% under the one measurement for a fourth, and of gapless layers only graphene has been compared, whose work function it put 0.3 eV too low."}, "notes": ["The layer's values leave out spin–orbit coupling.", "The layer was relaxed with about 14 Å of vacuum between its images, keeping its symmetry, and wasn't tested for distortions or unstable vibrations. Its cell is converged to about 0.3% by its stress, with any steps made between relaxations in fixed cells.", "The space group and the ground state are the bulk crystal's, as are the sizes of the errors in the later notes, though their warnings about the method hold for the layer too."], "caution": "Some of these results are doubtful; see the notes after them.", "values": {"exfoliation_energy_meV_per_Å2": 42.6, "exfoliation_energy_meV_per_atom": 99, "layer_band_gap_eV": 0.0, "layer_states_at_fermi_level_per_eV_per_atom": 0.3, "layer_work_function_eV": 4.03, "layer_magnetic_order": "none", "layer_thickness_between_outermost_nuclei_Å": 6.5, "layer_strain_when_freed_percent": -0.9, "layer_spacing_in_the_crystal_Å": 9.21, "shortest_contact_between_layers_Å": 3.6}, "structure": {"free_layer": {"layer_group_in_its_standard_setting": "p-3m1", "cell": {"a": 3.98, "b": 3.98, "gamma": 120.0}, "columns": ["element", "x", "y", "height_Å"], "atoms": [["Pt", 0.6667, 0.3333, -1.572], ["Pt", 0.3333, 0.6667, 1.572], ["Si", 0.3333, 0.6667, -0.846], ["Si", 0.6667, 0.3333, 0.846], ["Bi", 0.0, 0.0, -3.249], ["Bi", 0.0, 0.0, 3.249]], "relaxed_in": "r²SCAN+rVV10"}, "bulk_crystal": {"cell": {"a": 4.016, "c": 27.624}, "sites": [["Pt", "6c", 0, 0, 0.1093], ["Si", "6c", 0, 0, 0.1969], ["Bi", "6c", 0, 0, 0.3833]], "relaxed_in": "r²SCAN+rVV10", "starting_structure": "a calculated one from the Alexandria database"}}, "ground_state": {"method": "r²SCAN+rVV10", "program": "dft", "energy_above_hull_meV_per_atom": 59, "magnetic_order": "none"}, "notes_on_the_results": {"notes": ["The shortest contact between the crystal's layers is Bi–Bi, which may be partly a chemical bond, unlike those in the van der Waals crystals of our tests."]}, "run_times": {"this_property": ["r²SCAN+rVV10 single point, 6 runs (6 atoms, 1,568 k-points): 11 to 23 s each on 16 vCPUs (AMD EPYC), summing to 1.7 min.", "r²SCAN+rVV10 single point, 4 runs (6 atoms, 196 k-points, cell with vacuum): from 9 s to 18 s (spin-polarised) on 4 vCPUs (AMD EPYC), summing to 54 s.", "r²SCAN+rVV10 relaxation in a fixed cell, 3 runs (6 atoms, 196 k-points, cell with vacuum, 5 steps): 6 to 10 s each on 16 vCPUs (AMD EPYC), summing to 24 s.", "r²SCAN+rVV10 single point with band energies (6 atoms, 196 k-points, bands at 115 k-points, cell with vacuum): 8 s on 16 vCPUs (AMD EPYC).", "Together these used 39 vCPU-minutes."]}}